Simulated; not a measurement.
{"formula": "La2PdAu4Ga3", "space_group": "P-4m2", "property": "Mössbauer parameters", "of": {"nucleus": "197Au"}, "method": {"name": "r²SCAN", "program": "dft", "known_error": "Those of linear gold(I) were 11 to 38% too small, and those of square-planar gold(III) up to 1.9 mm/s off, most of all where the measured one is near zero."}, "notes": ["Spin–orbit coupling is left out, which can move the gradients at and beside Au. In our tests it moved some heavy elements' by next to nothing, and Bi's in Bi₂Se₃ by over half.", "The line was fitted to shifts from −1.47 to +2.45 mm/s, so one outside that range may be further off."], "structure": {"cell": {"a": 4.411, "c": 10.765}, "sites": [["La", "2g", 0, 0.5, 0.244], ["Pd", "1a", 0, 0, 0], ["Au", "1c", 0.5, 0.5, 0.5], ["Au", "1d", 0, 0, 0.5], ["Au", "2g", 0, 0.5, 0.8591], ["Ga", "1b", 0.5, 0.5, 0], ["Ga", "2g", 0, 0.5, 0.6267]], "relaxed_in": "r²SCAN", "starting_structure": "a calculated one from the Alexandria database"}, "values": {"sites": {"Au1": {"isomer_shift_mm_per_s": null, "quadrupole_splitting_mm_per_s": -0.69, "Vzz_1e21_V_per_m2": -6.48, "asymmetry": 0, "Vzz_axis": "along c"}, "Au2": {"isomer_shift_mm_per_s": null, "quadrupole_splitting_mm_per_s": -0.79, "Vzz_1e21_V_per_m2": -7.45, "asymmetry": 0, "Vzz_axis": "along c"}, "Au3": {"isomer_shift_mm_per_s": null, "quadrupole_splitting_mm_per_s": 1.11, "Vzz_1e21_V_per_m2": 9.88, "asymmetry": 0.61, "Vzz_axis": "at right angles to c"}}}, "ground_state": {"method": "r²SCAN", "program": "dft", "energy_above_hull_meV_per_atom": 75, "magnetic_order": "none"}, "notes_on_the_results": {"notes": ["The parameters are for atoms at rest. Velocities are for the γ ray of 77.3 keV. The splitting has the sign of eQVzz, for the ground level's tabulated quadrupole moment Q of +547 mb (Stone, IAEA, INDC(NDS)-0833, 2021). A site's number counts its element's sites in the structure's order.", "At Au1 the isomer shift comes out as +3.13 mm/s.", "At Au2 the isomer shift comes out as +3.19 mm/s.", "At Au3 the isomer shift comes out as +4.58 mm/s.", "By Löwdin's projections in the DFT code, Au1's d orbitals hold 9.59 electrons, and dxy + dx²−y² − (dxz + dyz)/2 − dz² is +0.02, with z along the axis of Vzz; Au2's d orbitals hold 9.58 electrons, and dxy + dx²−y² − (dxz + dyz)/2 − dz² is +0.02, with z along the axis of Vzz; Au3's d orbitals hold 9.57 electrons, and dxy + dx²−y² − (dxz + dyz)/2 − dz² is −0.04, with z along the axis of Vzz. These counts move charge from anions to cations, so they compare only between sites with like neighbours, and to about 0.03 electron. A positive imbalance makes Vzz more positive, but uneven p orbitals, which aren't counted, often outweigh it.", "The isomer shift is against a source in Pt, from the density at the nucleus by a straight line that is fitted to the measured shifts of 12 sites. It misses those by nearly a fifth of their range, so the shift isn't given as a value."]}, "run_times": {"this_property": ["r²SCAN single point with electric field gradients (10 atoms, 1,960 k-points): 2.0 min on 4 vCPUs (Intel Xeon).", "r²SCAN single point with electric field gradients on a coarser k-mesh as a check (10 atoms, 864 k-points): 79 s on 4 vCPUs (Intel Xeon).", "r²SCAN single point (10 atoms, 432 k-points): 73 s on 4 vCPUs (Intel Xeon).", "Together these used 18 vCPU-minutes."]}}